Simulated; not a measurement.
{"material": "amorphous SiO₂/largely crystalline HfO₂ with an oxide layer of 75% La and 25% Sn", "family": "dipole layers between amorphous silica and largely crystalline hafnia", "design": {"dopant": "Sn", "codopant": "La", "share": 75}, "added_cations_1e14_per_cm2": {"La": 5.44, "Sn": 1.81}, "method": "Learned potentials made this structure. NEP89 quenched the two films, and PET-MAD relaxed them, and then, with every mass set to 25 u, melted the middle of the stack at 5000 K, held it at 3200 K for 4.5 ps, cooled it to 1400 K in 9 ps and then to 100 K, and relaxed it. r²SCAN at 500 eV (PAW, Γ point, dipole correction) then relaxed it for up to 12 steps, towards 0.12 eV/Å. Atoms tagged 0 stayed where the potentials put them, and those tagged 2 moved as one body. The undoped stacks' and crystalline oxides' values were calculated beforehand in the DFT code, with the same PAW files. A threshold shift is the vacuum step of a blank, which is the same stack with a layer of HfO₂, less this stack's.", "check_against_measurements": "This method missed its check: for six elements, differences between mean shifts were 0.32 V off, where 0.25 was allowed and predicting no change gives 0.44. That supports a large change's direction, and not its size. The other quantities are unchecked. No measured shift was compared for Sn.", "limits": "There is no silicon channel, gate metal or fixed charge, and the layer was put at the interface by hand. The potentials have no explicit long-range electrostatics. PET-MAD's energies favour large dipoles more than r²SCAN's do, so it probably exaggerates differences between layers. The slab's free faces can set its gap. The melt's height is fixed by an assumed volume for each oxide, which the added thickness mostly repeats.", "note": "This is one small glass. Its step scatters from glass to glass by 0.6 to 1.2 V, depending on the layer, so only the mean of many is a prediction. A state's shares are as the DFT code divides it among the atoms, and another division would give other shares.", "zero_of_the_shifts": "The blank only adds HfO₂ to HfO₂, which should shift nothing, yet its vacuum step lies 0.26 ± 0.05 V from that of the stack with no layer, for an unknown cause. So the zero of these shifts is unsure by about that much, and those from the blank were mostly more negative than the measured ones.", "threshold_shift_of_all_cells_V": {"mean": -0.511, "standard_error": 0.065, "cells": 123, "mean_from_the_stack_with_no_layer": -0.237}, "r2SCAN": {"vacuum_step_hafnia_less_silica_eV": -0.599, "slab_gap_eV": 3.62, "highest_filled_state_shares": {"O": 0.96, "Si": 0.0, "Hf": 0.02, "La": 0.02, "Sn": 0.0}, "lowest_empty_state_shares": {"O": 0.52, "Si": 0.01, "Hf": 0.14, "La": 0.11, "Sn": 0.22}, "threshold_shift_V": -0.377, "largest_force_left_eV_per_angstrom": 0.193, "dopants": {"La": {"effective_coordination_number": 5.24, "oxygen_bond_angstrom": 2.442, "share_of_its_oxygens_on_Si": 0.22, "share_of_its_oxygens_on_Hf": 0.74}, "Sn": {"effective_coordination_number": 4.96, "oxygen_bond_angstrom": 2.027, "share_of_its_oxygens_on_Si": 0.1, "share_of_its_oxygens_on_Hf": 0.8}}, "Si_O_Si_bridges": 44, "oxygens_on_one_Si": 8, "O_O_bonds": 0}, "structure_from_the_learned_potentials": {"cell_angstrom": [10.5, 10.5, 30.0], "elements": "O O O O O O Si O Si Si Si O O O O O Si Si Si O O O O O O Si Si Si O O O Si O O O O Si O O O O Si O O O O Si Si O O Si Si O O Si O O O O O Si Si Si Si O O O Si O O O Si O O Hf O O Hf O Hf O O O Hf O Hf O O O O Hf O Hf Hf Hf Hf O O O O O O Hf O O O Hf O Hf O O O O Hf O O Hf Hf O O O Hf O O Hf O Hf O O O Hf Hf O O O Hf Hf O O O O Hf O O La O La La Sn O La Sn O O O La O O La O O O O O O", "tags": "101110011011010001010010011000100001011110010000100011110011111001010101211122122221221112212111211211222111121122221212211221122111221221112221111111111111111111111", "positions_angstrom": [[7.666, 2.201, 10.405], [5.072, 6.774, 6.734], [5.783, 5.823, 10.087], [1.369, 3.23, 14.616], [1.69, 7.959, 12.148], [7.881, 7.636, 6.396], [1.552, 8.604, 6.739], [5.51, 8.267, 11.052], [4.213, 5.343, 10.023], [4.148, 9.952, 6.571], [8.308, 9.111, 11.024], [3.941, 3.821, 10.395], [2.979, 3.093, 6.641], [1.976, 5.277, 12.975], [3.766, 5.393, 8.463], [9.77, 1.144, 8.828], [4.413, 2.364, 6.872], [5.939, 8.729, 12.577], [8.202, 1.289, 9.232], [7.829, 2.186, 13.196], [1.189, 4.68, 8.222], [5.832, 3.13, 6.564], [6.32, 7.531, 13.624], [2.469, 7.542, 7.603], [9.342, 5.638, 5.675], [2.657, 6.653, 12.458], [4.044, 2.556, 11.394], [9.357, 4.074, 6.122], [6.7, 7.83, 8.588], [0.802, 9.751, 7.602], [0.846, 6.956, 10.004], [0.252, 5.694, 9.084], [4.373, 0.968, 6.024], [9.897, 6.681, 8.083], [2.63, 5.498, 6.14], [7.903, 7.549, 10.694], [3.447, 0.871, 9.025], [7.972, 4.273, 11.787], [0.927, 9.718, 10.092], [9.648, 6.014, 12.668], [0.163, 3.572, 12.27], [7.42, 2.819, 6.844], [1.883, 1.278, 8.842], [7.424, 4.388, 14.868], [0.444, 3.66, 6.034], [4.423, 2.023, 8.46], [1.805, 4.212, 6.766], [0.62, 0.262, 8.842], [7.444, 9.47, 12.376], [3.784, 10.035, 8.164], [9.432, 7.019, 6.543], [6.34, 7.835, 7.01], [4.822, 9.703, 13.172], [9.904, 4.85, 10.151], [6.412, 7.309, 10.082], [5.998, 2.149, 14.994], [8.34, 2.939, 5.436], [7.462, 1.465, 7.777], [3.44, 6.305, 11.072], [3.796, 1.113, 10.633], [7.464, 2.753, 14.691], [9.566, 4.698, 11.751], [1.582, 3.684, 13.1], [3.541, 6.37, 7.188], [8.438, 3.956, 7.52], [8.056, 10.214, 9.876], [2.795, 9.296, 5.866], [7.217, 2.842, 11.839], [5.598, 9.187, 6.446], [9.792, 8.78, 11.643], [0.24, 7.899, 5.999], [0.715, 8.31, 10.892], [7.867, 3.089, 22.546], [1.769, 6.911, 18.684], [2.947, 6.581, 20.358], [2.892, 9.891, 18.43], [7.866, 10.09, 22.546], [4.028, 1.335, 23.043], [8.565, 0.021, 18.674], [1.363, 6.584, 24.138], [7.91, 1.337, 24.503], [10.395, 6.586, 22.744], [10.394, 3.086, 22.746], [7.939, 3.094, 20.406], [2.657, 4.835, 24.514], [1.363, 3.084, 24.139], [0.134, 8.982, 18.761], [6.674, 6.393, 16.953], [9.135, 8.294, 20.9], [7.91, 4.836, 24.501], [6.617, 3.084, 24.133], [4.452, 6.248, 18.911], [9.28, 4.835, 23.031], [4.63, 4.319, 18.943], [3.912, 8.916, 14.771], [9.783, 10.166, 20.264], [0.217, 1.334, 24.559], [8.964, 6.873, 18.582], [5.223, 3.591, 17.136], [5.471, 1.334, 24.564], [4.332, 7.499, 16.183], [0.705, 1.873, 17.578], [1.363, 10.084, 24.139], [0.216, 4.836, 24.56], [2.617, 6.588, 22.557], [1.384, 8.214, 20.894], [0.069, 7.007, 19.932], [6.484, 4.415, 19.785], [4.96, 1.578, 16.563], [10.393, 10.084, 22.748], [8.686, 3.001, 18.495], [3.934, 0.869, 20.77], [5.141, 10.084, 22.751], [6.617, 6.583, 24.132], [2.658, 1.338, 24.515], [5.47, 8.333, 24.564], [9.229, 8.618, 17.294], [9.28, 1.335, 23.031], [1.052, 0.636, 20.253], [2.615, 3.089, 22.556], [7.868, 6.588, 22.546], [2.538, 9.826, 20.397], [5.632, 1.069, 18.298], [2.658, 8.337, 24.513], [4.029, 8.334, 23.041], [4.007, 8.341, 20.895], [1.719, 0.076, 17.033], [5.47, 4.834, 24.564], [7.909, 8.336, 24.5], [9.318, 1.557, 20.928], [5.656, 0.176, 19.984], [1.844, 3.431, 16.58], [0.216, 8.333, 24.561], [5.141, 3.084, 22.751], [9.892, 7.323, 15.918], [6.617, 10.083, 24.133], [9.281, 8.334, 23.03], [0.423, 4.766, 16.95], [2.779, 3.491, 18.555], [6.24, 8.766, 19.095], [5.142, 6.584, 22.749], [4.028, 4.834, 23.042], [2.615, 10.09, 22.557], [3.782, 4.754, 20.893], [8.618, 4.948, 17.006], [3.055, 4.942, 16.052], [7.076, 6.674, 20.258], [5.211, 5.381, 15.349], [5.905, 8.319, 17.171], [2.858, 2.805, 12.488], [1.417, 3.139, 20.4], [9.261, 1.404, 17.394], [2.965, 1.53, 16.316], [1.147, 5.412, 20.545], [8.573, 2.318, 15.799], [8.69, 7.566, 13.87], [4.998, 9.983, 16.14], [2.126, 9.262, 15.547], [1.776, 6.775, 16.474], [6.675, 1.563, 20.728], [7.573, 8.95, 16.282], [8.964, 4.861, 20.877], [10.171, 10.272, 16.466], [3.519, 7.137, 13.74], [5.589, 2.721, 11.962]]}, "structure_after_r2SCAN": {"cell_angstrom": [10.5, 10.5, 30.0], "elements": "O O O O O O Si O Si Si Si O O O O O Si Si Si O O O O O O Si Si Si O O O Si O O O O Si O O O O Si O O O O Si Si O O Si Si O O Si O O O O O Si Si Si Si O O O Si O O O Si O O Hf O O Hf O Hf O O O Hf O Hf O O O O Hf O Hf Hf Hf Hf O O O O O O Hf O O O Hf O Hf O O O O Hf O O Hf Hf O O O Hf O O Hf O Hf O O O Hf Hf O O O Hf Hf O O O O Hf O O La O La La Sn O La Sn O O O La O O La O O O O O O", "tags": "101110011011010001010010011000100001011110010000100011110011111001010101211122122221221112212111211211222111121122221212211221122111221221112221111111111111111111111", "positions_angstrom": [[7.58, 2.25, 10.302], [5.072, 6.774, 6.734], [5.828, 5.799, 10.059], [1.378, 3.005, 14.483], [1.732, 7.887, 12.124], [7.881, 7.636, 6.396], [1.552, 8.604, 6.739], [5.542, 8.234, 11.026], [4.273, 5.292, 9.996], [4.148, 9.952, 6.571], [8.346, 9.101, 11.004], [4.09, 3.757, 10.344], [2.979, 3.093, 6.641], [1.882, 5.2, 12.921], [3.766, 5.393, 8.463], [9.77, 1.144, 8.828], [4.413, 2.364, 6.872], [5.972, 8.739, 12.533], [8.202, 1.289, 9.232], [7.973, 1.962, 12.96], [1.189, 4.68, 8.222], [5.832, 3.13, 6.564], [6.328, 7.574, 13.62], [2.469, 7.542, 7.603], [9.342, 5.638, 5.675], [2.644, 6.532, 12.405], [4.089, 2.514, 11.372], [9.357, 4.074, 6.122], [6.7, 7.83, 8.588], [0.802, 9.751, 7.602], [0.874, 6.952, 9.975], [0.252, 5.694, 9.084], [4.373, 0.968, 6.024], [9.897, 6.681, 8.083], [2.63, 5.498, 6.14], [7.95, 7.545, 10.65], [3.447, 0.871, 9.025], [7.936, 4.242, 11.787], [0.965, 9.704, 10.077], [9.597, 5.994, 12.686], [0.098, 3.523, 12.216], [7.42, 2.819, 6.844], [1.883, 1.278, 8.842], [7.521, 3.962, 14.728], [0.444, 3.66, 6.034], [4.423, 2.023, 8.46], [1.805, 4.212, 6.766], [0.62, 0.262, 8.842], [7.466, 9.468, 12.332], [3.784, 10.035, 8.164], [9.432, 7.019, 6.543], [6.34, 7.835, 7.01], [4.8, 9.658, 13.099], [9.878, 4.878, 10.151], [6.452, 7.285, 10.075], [6.369, 1.532, 14.891], [8.34, 2.939, 5.436], [7.462, 1.465, 7.777], [3.43, 6.198, 11.026], [3.838, 1.07, 10.616], [7.7, 2.352, 14.532], [9.525, 4.697, 11.754], [1.535, 3.587, 13.013], [3.541, 6.37, 7.188], [8.438, 3.956, 7.52], [8.074, 10.224, 9.878], [2.795, 9.296, 5.866], [7.229, 2.791, 11.796], [5.598, 9.187, 6.446], [9.83, 8.772, 11.618], [0.24, 7.899, 5.999], [0.754, 8.294, 10.884], [8.29, 2.754, 22.262], [1.9, 6.417, 18.513], [3.275, 6.21, 20.079], [3.318, 9.56, 18.181], [8.289, 9.756, 22.263], [4.451, 1.001, 22.76], [8.869, -0.367, 18.502], [1.786, 6.25, 23.855], [8.333, 1.003, 24.22], [10.818, 6.252, 22.461], [10.817, 2.752, 22.463], [8.319, 2.783, 20.121], [3.08, 4.5, 24.231], [1.786, 2.75, 23.855], [0.639, 8.956, 18.326], [6.971, 6.084, 16.694], [9.557, 7.973, 20.628], [8.333, 4.502, 24.218], [7.04, 2.749, 23.849], [4.705, 5.883, 18.556], [9.703, 4.501, 22.747], [4.98, 3.972, 18.691], [4.088, 8.63, 14.665], [10.247, 9.833, 20.0], [0.64, 1.0, 24.275], [9.326, 6.556, 18.425], [5.494, 3.224, 16.869], [5.894, 0.999, 24.281], [4.554, 7.148, 16.029], [0.924, 1.482, 17.46], [1.786, 9.749, 23.855], [0.639, 4.502, 24.277], [3.04, 6.254, 22.274], [1.731, 7.822, 20.55], [0.348, 6.381, 19.9], [6.894, 4.139, 19.468], [5.18, 1.199, 16.4], [10.816, 9.75, 22.464], [8.909, 2.623, 18.192], [4.379, 0.484, 20.491], [5.564, 9.75, 22.468], [7.04, 6.249, 23.848], [3.081, 1.004, 24.232], [5.893, 7.999, 24.28], [9.5, 8.292, 17.19], [9.703, 1.001, 22.748], [1.519, 0.266, 20.101], [3.038, 2.755, 22.272], [8.291, 6.254, 22.262], [2.978, 9.429, 20.127], [6.038, 0.726, 18.058], [3.081, 8.003, 24.229], [4.452, 8.0, 22.758], [4.405, 7.936, 20.622], [1.889, -0.345, 16.95], [5.893, 4.5, 24.28], [8.332, 8.002, 24.217], [9.75, 1.245, 20.615], [6.125, -0.15, 19.741], [2.082, 3.027, 16.395], [0.639, 7.999, 24.277], [5.564, 2.75, 22.468], [10.115, 7.017, 15.775], [7.04, 9.749, 23.85], [9.704, 8.0, 22.747], [0.696, 4.382, 16.876], [3.132, 3.111, 18.332], [6.609, 8.402, 18.856], [5.565, 6.249, 22.466], [4.451, 4.5, 22.759], [3.038, 9.756, 22.273], [4.268, 4.454, 20.632], [8.908, 4.605, 16.737], [3.282, 4.521, 15.794], [7.355, 6.376, 20.015], [5.419, 5.066, 15.154], [6.158, 7.966, 16.948], [2.837, 2.791, 12.36], [1.77, 2.674, 20.137], [9.481, 1.023, 17.123], [3.167, 1.153, 16.126], [1.599, 4.938, 20.484], [8.95, 2.011, 15.506], [8.775, 7.671, 13.928], [5.268, 9.603, 16.01], [2.309, 8.872, 15.467], [2.007, 6.381, 16.276], [7.067, 1.306, 20.47], [7.866, 8.626, 16.104], [9.437, 4.599, 20.551], [10.312, 9.939, 16.129], [3.592, 6.897, 13.649], [5.604, 2.668, 12.031]]}, "run_times": ["melt and quench of 2 cells with the learned potential PET-MAD, 64 runs (165 atoms): 2,073 to 5,273 s each on 4 vCPUs (AMD EPYC, Intel Xeon).", "r²SCAN relaxation, 128 runs (165 atoms): 131 to 2,076 s each on 16 vCPUs (AMD EPYC, Intel Xeon).", "HSE06 single point, 4 runs (165 atoms): 405 to 463 s each on 16 vCPUs (AMD EPYC)."]}